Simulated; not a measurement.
{"formula": "Rh2HfAl", "space_group": "Fm-3m", "property": "magnetic ground state among collinear orders", "method": {"name": "r²SCAN", "program": "dft", "known_error": "On metals with no moment on V to Ni or in an f shell in our tests, it told rightly whether a magnet has a net moment or is an antiferromagnet in 4 of 7, gave moments to 7 of 18 that have no magnetic order, and made weak magnets' moments several times too large. Its competing phases and elements may have used any of our builds. Put on one zero, their energies agreed within 0.13 meV per atom in nine of ten, but about one magnetic run in fifty ended in another state."}, "notes": ["The moments are spins alone, and a site's is that within a sphere whose radius is about 0.4 of its atom's shortest bond.", "The values with spin–orbit coupling rest on a further run, with no atom moved and the spins started along c. All the others leave it out.", "The polarisation is averaged over about 0.1 eV."], "caution": "Some of these results are doubtful; see the notes after them.", "values": {"magnetic_order": "ferromagnetic", "kind_of_order_is_decided_in_this_method": false, "net_moment_μB_per_formula_unit": 0.29, "magnetisation_T": 0.055, "site_moments_μB": {"Rh": 0.14}, "spin_polarisation_at_fermi_level_percent": 12, "with_spin_orbit": {"net_spin_moment_μB_per_formula_unit": 0.0}, "without_it_on_the_same_k_points": {"net_spin_moment_μB_per_formula_unit": 0.2}, "list_of_orders": [{"order": "parallel spins", "energy_meV_per_magnetic_atom": -3.4}, {"order": "no moments", "energy_meV_per_magnetic_atom": 0}]}, "structure": {"cell": {"a": 6.262}, "sites": [["Rh", "8c", 0.25, 0.25, 0.25], ["Hf", "4a", 0, 0, 0], ["Al", "4b", 0.5, 0.5, 0.5]], "relaxed_in": "r²SCAN", "starting_structure": "a calculated one from the Materials Project"}, "ground_state": {"method": "r²SCAN", "program": "dft", "energy_above_hull_meV_per_atom": 20}, "notes_on_the_results": {"notes": ["By their coarse meshes of k-points, the list's energies can be several meV off.", "The crystal lies 20 meV per atom above another structure of this formula, one from OQMD in space group I4/mmm.", "The magnetic order is undecided, since the lowest states are too close to rank with confidence. The values are for one of them. DFT often gives a metal weak moments that the real one lacks, so this one's may not be real.", "This is the lowest state found from eight collinear starts. The list's distances and energies, per Rh, are from rougher runs with fewer k-points, on the structure relaxed from parallel spins. With the two compared states relaxed and with the full k-points, the best other state lies 1.1 meV per Rh higher.", "Its states at the Fermi level have no value with spin–orbit coupling, since the ground state and the further runs with it and without it don't all have the same net moment, which may or may not be the coupling's doing.", "The moments vanish in a run with spin–orbit coupling, so the magnetic order that is given may exist only without it."]}}